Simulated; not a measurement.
{"formula": "C16H13ClOS", "space_group": "Cc", "property": "Bader charges", "method": {"name": "r²SCAN+rVV10, with Bader's analysis of the density", "program": "our DFT code", "known_error": "In our tests on over 100 crystals, our DFT code's and VASP's mean charges of an element differed by 0.01 e in the median, and by about 0.3 e at most, in perchlorates, where our DFT code's match a calculation with all the electrons."}, "notes": ["Sites are numbered by element in the order of the structure's list, and are given only where an element's atoms differ by 0.05 e or more.", "A Bader charge is not an oxidation state: in a salt it's usually smaller, and in an alloy it also counts how the atoms share the space.", "Our own script averages the atoms' charges, and gives any maximum of the density on a bond between two like atoms of a non-metal or metalloid to those atoms."], "caution": "The crystal's structure or ground state is in some doubt; see the notes after the results.", "values": {"mean_charges_e": {"C": 0.02, "H": 0.08, "O": -1.19, "S": 0.11, "Cl": -0.27}, "charges_of_unlike_sites_e": {"C1": -0.05, "C2": -0.02, "C3": -0.01, "C4": -0.2, "C5": -0.15, "C6": 0.01, "C7": 0.0, "C8": 0.01, "C9": -0.03, "C10": -0.03, "C11": -0.03, "C12": 1.0, "C13": -0.05, "C14": -0.05, "C15": 0.0, "C16": -0.04, "H1": 0.08, "H2": 0.06, "H3": 0.07, "H4": 0.06, "H5": 0.07, "H6": 0.07, "H7": 0.09, "H8": 0.1, "H9": 0.11, "H10": 0.08, "H11": 0.08, "H12": 0.07, "H13": 0.07}, "mean_basin_volumes_Å3": {"C": 10.4, "H": 6.1, "O": 19.2, "S": 26.7, "Cl": 32.8}}, "structure": {"cell": {"a": 33.157, "b": 6.83, "c": 5.759, "beta": 91.03}, "sites": [["C", "4a", 0, 0.1689, 0], ["C", "4a", 0.0046, 0.3301, 0.5609], ["C", "4a", 0.0374, 0.1888, 0.8995], ["C", "4a", 0.0401, 0.271, 0.6782], ["C", "4a", 0.1224, 0.2272, 0.7474], ["C", "4a", 0.2355, 0.2638, 0.3255], ["C", "4a", 0.2428, 0.1858, 0.5454], ["C", "4a", 0.2667, 0.3271, 0.1864], ["C", "4a", 0.2823, 0.1753, 0.6272], ["C", "4a", 0.3061, 0.3114, 0.2688], ["C", "4a", 0.3143, 0.2377, 0.4909], ["C", "4a", 0.3559, 0.2344, 0.5925], ["C", "4a", 0.3897, 0.2353, 0.4325], ["C", "4a", 0.4271, 0.2804, 0.512], ["C", "4a", 0.4644, 0.2709, 0.3866], ["C", "4a", 0.4675, 0.1915, 0.1621], ["H", "4a", 0.0066, 0.396, 0.3904], ["H", "4a", 0.064, 0.1406, 0.9951], ["H", "4a", 0.119, 0.3121, 0.9063], ["H", "4a", 0.12, 0.0706, 0.7829], ["H", "4a", 0.1516, 0.2592, 0.6731], ["H", "4a", 0.2181, 0.135, 0.6501], ["H", "4a", 0.2602, 0.3875, 0.0162], ["H", "4a", 0.289, 0.1175, 0.7987], ["H", "4a", 0.3303, 0.3581, 0.1577], ["H", "4a", 0.384, 0.1972, 0.2521], ["H", "4a", 0.4298, 0.3252, 0.6931], ["H", "4a", 0.4406, 0.1421, 0.0687], ["H", "4a", 0.4982, 0.3942, 0.6721], ["O", "4a", 0.3607, 0.2318, 0.8053], ["S", "4a", 0.0856, 0.3058, 0.5341], ["Cl", "4a", 0.1862, 0.2819, 0.2184]], "relaxed_in": "r²SCAN+rVV10", "starting_structure": "a measured one from the Crystallography Open Database"}, "ground_state": {"method": "r²SCAN+rVV10", "program": "our DFT code", "energy_above_hull_meV_per_atom": 191, "magnetic_order": "none"}, "notes_on_the_results": {"notes": ["The remaining notes are on the crystal's structure and ground state.", "In our tests on crystals of molecules, so narrow a gap in r²SCAN+rVV10 was typically 25 to 40% narrower than HSE06's, which may itself be too narrow."]}, "run_times": {"this_property": ["Our DFT code, r²SCAN+rVV10 single point with Bader charges (64 atoms, 72 k-points): 53 s on 16 vCPUs (Intel Xeon)."]}}